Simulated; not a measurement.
{"formula": "Ba3Sr2In3", "space_group": "Immm", "property": "relaxed structure and formation energy", "method": {"name": "r²SCAN", "program": "dft", "known_error": "On alloys and other crystals with few anions or none in our tests, it missed measured formation enthalpies by 0.05 eV per atom and volumes by 1.5% on average. Its competing phases and elements may have used any of our builds. Put on one zero, their energies agreed within 0.13 meV per atom in nine of ten, but about one magnetic run in fifty ended in another state."}, "notes": ["A learned potential took the relaxation's first steps, and DFT finished it. No distortion of lower symmetry was looked for, except any that an order of spins or orbitals brings, so the crystal may be unstable against one.", "The hull is built from a list of measured and predicted phases of these elements, in the same method. Most of those were relaxed by a learned potential and then loosely by DFT, which in a few left the potential's cell as it was.", "The states at the Fermi level are averaged over about 0.1 eV.", "A label such as Ba1 counts that element's sites, in the structure's order.", "The formation energy is relative to bcc Ba, fcc Sr (ferromagnetic in r²SCAN, unlike the real metal; the moments lower that metal by about 8 meV per Sr atom) and tetragonal In.", "Our list of phases has no other structure of this formula, so none was compared."], "caution": "Some of these results are doubtful; see the notes after them.", "structure": {"cell": {"a": 4.274, "b": 6.208, "c": 25.885}, "sites": [["Ba", "2a", 0, 0, 0], ["Ba", "4j", 0.5, 0, 0.386], ["Sr", "4i", 0, 0, 0.2206], ["In", "2c", 0.5, 0.5, 0], ["In", "4j", 0.5, 0, 0.1162]], "relaxed_in": "r²SCAN", "before_relaxation": {"source": "a calculated one from the Alexandria database", "space_group": "Immm", "cell": {"a": 4.283, "b": 6.239, "c": 25.676}, "sites": [["Ba", "2a", 0, 0, 0], ["Ba", "4j", 0.5, 0, 0.3846], ["Sr", "4i", 0, 0, 0.2222], ["In", "2c", 0.5, 0.5, 0], ["In", "4j", 0.5, 0, 0.117]]}}, "values": {"formation_energy_eV_per_atom": -0.393, "energy_above_hull_meV_per_atom": 78, "cohesive_energy_eV_per_atom": 2.51, "band_gap_eV": 0.0, "states_at_fermi_level_per_eV_per_atom": 0.72, "unenhanced_sommerfeld_coefficient_mJ_per_K2_per_mol_of_atoms": 1.71, "density_g_per_cm3": 4.5, "volume_Å3_per_atom": 42.93, "magnetic_order": "antiferromagnetic", "kind_of_order_is_decided_in_this_method": true, "net_moment_μB_per_formula_unit": 0.0, "dimensions_of_bonding": 3, "is_polar": false, "nearest_neighbours_Å": {"Sr–In": 3.45, "Ba–In": 3.64}, "neighbours": {"Ba1": "8 In (4 at 3.69 and 4 at 3.77 Å) and 6 Ba (2 at 4.27 and 4 at 4.28 Å)", "Ba2": "6 In (2 at 3.64 and 4 at 3.77 Å), 2 Sr at 4.15 Å and 4 Ba (2 at 4.27 and 2 at 4.28 Å)", "Sr": "2 In at 3.45 Å (77° apart), 6 Sr (4 at 4.06 and 2 at 4.27 Å) and 2 Ba at 4.15 Å", "In1": "8 Ba (4 at 3.64 and 4 at 3.77 Å)", "In2": "2 Sr at 3.45 Å and 6 Ba (2 at 3.69 and 4 at 3.77 Å)"}, "lowest_mixture_of_other_formulas": [{"formula": "BaIn", "space_group": "Cmcm", "share_of_atoms": 0.426, "formation_energy_eV_per_atom": -0.579, "structure_is_from": "the Materials Project"}, {"formula": "Sr28In11", "space_group": "Imm2", "share_of_atoms": 0.348, "formation_energy_eV_per_atom": -0.388, "structure_is_from": "the Materials Project"}, {"formula": "Ba28In11", "space_group": "Imm2", "share_of_atoms": 0.225, "formation_energy_eV_per_atom": -0.395, "structure_is_by_analogy": true}], "energy_above_that_mixture_meV_per_atom": 78}, "notes_on_the_results": {"notes": ["Only some starts reach its moments, and DFT often gives such a metal moments that the real one lacks, so this one's may not be real."]}, "run_times": {"relaxation_and_ground_state": ["The learned potential PET-MAD, first guess at the structure, which DFT may not use (8 atoms): 16 s on 4 vCPUs (AMD EPYC).", "r²SCAN single point, 6 runs (8 atoms): from 10 s (96 k-points, light settings) to 37 s (96 k-points, spin-polarised, light settings) on 4 vCPUs (AMD EPYC), summing to 2.3 min.", "r²SCAN single point, 4 runs (16 atoms, spin-polarised, light settings): from 13 s (48 k-points) to 20 s (60 k-points) on 16 vCPUs (AMD EPYC), summing to 66 s.", "r²SCAN relaxation, 5 runs: from 11 s (8 atoms, 120 k-points, 5 steps) to 1.8 min (16 atoms, 168 k-points, spin-polarised, 4 steps) on 16 vCPUs (AMD EPYC), summing to 3.4 min.", "r²SCAN single point with band energies (16 atoms, 168 k-points, bands at 93 k-points, spin-polarised): 80 s on 16 vCPUs (AMD EPYC).", "Together these used 1.7 vCPU-hours."]}}